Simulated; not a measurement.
{"formula": "Sr2Zn2O2TeSe", "space_group": "P3m1", "property": "large polarons", "method": {"name": "r²SCAN, by Fröhlich's model and Feynman's solution of it, from the band masses, the Born charges and the vibrations at Γ", "program": "dft", "known_error": "In our tests on six simple semiconductors and halides, the electrons' coupling lay within 20% of the value that follows from measurements in five (listed by Devreese, arXiv:cond-mat/0004497) and was half of it in CuCl (whose measured phonon we took from memory), and holes, edges of d or f bands and compounds of Pb, Bi or Po weren't tested."}, "notes": ["Spin–orbit coupling is left out. Where an edge is made of the levels of Te or Se, other than s levels, it can change that carrier's mass severalfold, and the other values change with the mass.", "Masses are in electron masses, at the polar phonons' energy from each band edge, and α is the Fröhlich coupling. The model leaves out short-range forces, which can trap a carrier whatever its α.", "The remaining notes are on the crystal's structure and ground state.", "The gap of an oxide of Zn, Cd, In or tetravalent Sn in r²SCAN is often half the real one.", "With spin–orbit coupling a gap in r²SCAN is usually too narrow, so it needn't be nearer the real one than the gap without."], "caution": "Some of these results are doubtful; see the notes after them.", "values": {"electron_frohlich_coupling": 1.05, "electron_polaron_binding_meV": 36, "electron_polaron_mass_m_e": 0.28, "hole_frohlich_coupling": 2.03, "hole_polaron_binding_meV": 71, "hole_polaron_mass_m_e": 1.2, "mean_longitudinal_polar_phonon_meV": 34}, "structure": {"cell": {"a": 4.108, "c": 12.067}, "sites": [["Sr", "1a", 0, 0, 0], ["Sr", "1b", "1/3", "2/3", 0.4803], ["Zn", "1c", "2/3", "1/3", 0.2718], ["Zn", "1c", "2/3", "1/3", 0.7916], ["O", "1c", "2/3", "1/3", 0.4283], ["O", "1c", "2/3", "1/3", 0.9483], ["Te", "1a", 0, 0, 0.6977], ["Se", "1b", "1/3", "2/3", 0.198]], "relaxed_in": "r²SCAN", "starting_structure": "a calculated one from the Open Quantum Materials Database"}, "ground_state": {"method": "r²SCAN", "program": "dft", "energy_above_hull_meV_per_atom": 13, "magnetic_order": "none"}, "notes_on_the_results": {"notes": ["ε∞ is 5.16 and ε₀ is 10.8, and 1/ε∞ − 1/ε₀, as a mean over directions, is 0.102. The longitudinal polar modes that screen most lie between 20 and 70 meV. One mean stands for them only roughly.", "Electrons, at Γ: the conductivity mass is 0.23, and α uses ⟨√m⟩² = 0.24. Summed over the polar modes, α is 1.05, and with a mean phonon of 34 meV the length √(ħ/2mω) is 21.4 Å. The polaron is bound by 36.4 meV, and its mass is 0.28.", "Holes, at Γ: the conductivity mass is 0.65, and α uses ⟨√m⟩² = 0.84, over 2 bands. Summed over the polar modes, α is 2.03, and with a mean phonon of 34 meV the length √(ħ/2mω) is 11.5 Å. The polaron is bound by 71.2 meV, and its mass is 1.2. With the band's anisotropy, the coupling adds to the polaron's mass, to first order, as α = 2.91 would in a round band. The bands' mixing, which is left out, would make the polaron heavier. By direction and band, the masses run from about 0.14 to 99 or more, so one mass stands for them only roughly.", "Each band within 0.12 eV of an edge is calculated out to 0.4 Å⁻¹ from it, and interpolated smoothly between the calculated directions. The conductivity mass is from the carriers' mean squared speed in those bands, by Boltzmann's weights. Their kT is set to two fifths of the phonons' energy, so that a parabolic band's current would be carried at that energy.", "For the coupling and the range of masses, a band is taken as a parabola in each direction, which understates α and the polaron's mass where it flattens further out. Where it doesn't reach the phonons' energy, the parabola is fitted where it comes nearest to that, and is rough. In the coupling, a split-off band counts by its Boltzmann factor at 300 K, or is left out if it's over 0.04 eV away and flat in some direction. A polaron's mass is the conductivity mass times the factor that Feynman's whole solution gives for the ellipsoid that best fits its band.", "With so narrow a calculated gap, ε∞ and a light band's mass can be far off, and the polarons' values with them."]}, "run_times": {"this_property": ["r²SCAN DFPT Γ-point phonons, permittivity and Born charges with their ground state (8 atoms, 144 k-points, further k-points of its own for the field's response): 34 s on 16 vCPUs (AMD EPYC).", "r²SCAN single point with band energies (8 atoms, 72 k-points, bands at 56 k-points): 29 s on 4 vCPUs (Intel Xeon).", "r²SCAN single point with band energies (8 atoms, 72 k-points, bands at 169 k-points): 25 s on 4 vCPUs (Intel Xeon).", "Together these used 13 vCPU-minutes."]}}